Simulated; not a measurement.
{"fragment": "C6H6", "formula": "C6H6", "abbreviations": {"C6H6": "benzene, C6H6"}, "face": "Ir(100)", "about": "Part of a network of reactions for the thermal atomic layer deposition of Ir on itself. The slab was cut from the crystal at rev-vdW-DF2's lattice (a = 3.859 Å), and is 7.7 Å thick, with its lowest 60% of atoms held. In rev-vdW-DF2 its surface energy is 22% above that of the lowest face that was tried, (111). In rev-vdW-DF2's tests of this slab with Cl, CO and an adatom, a finer k-mesh than the energies' moved an energy of adsorption by up to 0.009 eV (0.5%), a wider cell (where the site was the same) by 0.02 eV (0.9%), and more held layers by 0.06 eV (3.3%), where the percentages are of those energies' mean size. This face is as it was cut. A real clean Ir(100) takes on a denser, nearly hexagonal top layer, which many adsorbates undo, and which wasn't calculated.", "method": "Plane-wave PAW DFT. rev-vdW-DF2 made the structures and vibrations, from starts that learned potentials proposed, and r²SCAN+rVV10, optB88-vdW and RPBE are single points on those structures. optB88-vdW is close kin to rev-vdW-DF2, so their agreement shows little, and RPBE has no dispersion, so it binds large fragments too weakly. A star marks what is adsorbed. Each fragment is alone in its cell on a clean face, where a film that grows is crowded and rough. Energies are electronic, with no zero-point energy unless they say so. The slab is Ir80, with its lowest 48 atoms held, in a cell of 1.19 nm² by 22.5 Å, with a dipole correction. Its k-mesh is 2×2 shifted for structures and 3×3 shifted for energies, which are extrapolated from a Gaussian smearing of 0.2 eV. Each energy had a search for lower electronic states. rev-vdW-DF2's also tested for a magnet, and the other methods have spin only where it found one. Free molecules and solids were relaxed in rev-vdW-DF2 too, in cells and meshes of their own, and each method has one cutoff for them and the slab. Atoms count as bonded within 1.22 times the sum of their covalent radii plus 0.1 Å, and hollows of different stacking aren't told apart. Wavenumbers are with the slab held still, so by the reduced mass the stretch of a bond to one of its atoms is too low, by up to about half where that atom is much the lighter.", "search": "The learned potential PET-MAD relaxed 112 starts, which were made by docking it at random sites. It then tried 96 changes to the lowest. Another learned potential relaxed 144 more starts. DFT relaxed 2 of the proposed structures.", "known_errors": ["Against 9 binding energies of H, O and small molecules on Ru, Rh and Ir, derived from measurements, the mean absolute error was 0.33 eV (29% of the mean size) in rev-vdW-DF2, 0.49 (43%) in r²SCAN+rVV10, 0.33 (29%) in optB88-vdW and 0.29 (25%) in RPBE. In rev-vdW-DF2, all of them were too strong. RPBE's error is mostly that of NH₃ and two alkanes, which it binds too weakly or not at all. In rev-vdW-DF2, 7 differences between them of over 0.2 eV (0.61 on average) were 25% off, and 100% had the right sign. So rev-vdW-DF2 missed our pass mark (0.2 eV and 25%, with differences under 50% off and 85% right in sign). Trends between faces are barely tested. No measured case had a halogen, a precursor or a large ligand, or was on Mo or a compound.", "A random 75 early fragments were searched again, about three times as hard and from another seed. In rev-vdW-DF2 that found a state over 0.1 eV lower (3% of a mean formation energy) in 6 of them, by at most 0.8 eV. The larger ones among them had had about 50 to 65 starts on PET-MAD, where later ones have 112."], "first_starts_that_became_something_else_on_PET-MAD": {"cyclo[CCHCHCHCHCH]* + H*": 17, "cyclo[CCCHCHCHCH]* + 2 H*": 6}, "adsorption_energy_eV": {"reaction": "C6H6(g) → C6H6*", "rev-vdW-DF2": -3.11, "r²SCAN+rVV10": -3.58, "optB88-vdW": -2.9, "RPBE": -1.42, "range": "2.16 eV, 78% of their mean size (0.68 eV without RPBE)", "signs": "agree"}, "formation_energy_eV": {"reaction": "6 CH4(g) → C6H6* + 9 H2(g)", "rev-vdW-DF2": 3.25, "r²SCAN+rVV10": 3.69, "optB88-vdW": 3.37, "RPBE": 5.58, "range": "2.33 eV, 59% of their mean size (0.44 eV without RPBE)", "signs": "agree"}, "desorption": {"about": "Whole, by detailed balance with an ideal gas, assuming that every collision sticks with no barrier, on 15 sites a nm². It may react sooner. The adsorbate's atoms vibrate harmonically on a rigid slab, with imaginary modes and those under 50 cm⁻¹ raised to that, which understates the entropy of what is loosely bound.", "°C": [200, 300, 400], "rev-vdW-DF2_zero_point_change_on_adsorbing_eV": -0.01, "free_energy_of_adsorption_at_10_Pa_eV": {"rev-vdW-DF2": [-1.82, -1.56, -1.3], "r²SCAN+rVV10": [-2.29, -2.03, -1.76], "optB88-vdW": [-1.62, -1.36, -1.09], "RPBE": [-0.14, 0.13, 0.39]}, "log10_rate_constant_per_s": {"rev-vdW-DF2": [-15.5, -9.8, -5.8], "r²SCAN+rVV10": [-20.5, -13.9, -9.3], "optB88-vdW": [-13.3, -8.0, -4.3], "RPBE": [2.5, 5.1, 6.8], "range": [23.0, 19.0, 16.1], "range_without_RPBE": [7.2, 5.9, 5.0]}}, "in_rev-vdW-DF2": {"bonded": "C to 1 Ir (×6)", "bonds_to_the_slab_Å": {"C1–Ir(s)": [2.29], "C3–Ir(s)": [2.27], "C5–Ir(s)": [2.13], "C7–Ir(s)": [2.29], "C9–Ir(s)": [2.27], "C11–Ir(s)": [2.13]}, "own_bonds_Å": {"C1–C3": 1.43, "C3–C5": 1.47, "C5–C7": 1.47, "C7–C9": 1.43, "C1–C11": 1.47, "C9–C11": 1.47}, "bader_charge_e": -0.08, "bader_charges_e": {"C1": -0.08, "C3": -0.08, "C5": -0.08, "C7": -0.08, "C9": -0.08, "C11": -0.08}, "work_function_eV": {"clean": 5.81, "with_it": 4.74}, "d_band_centre_of_the_bonded_atoms_when_clean_eV": -2.02, "largest_move_of_a_slab_atom_Å": 0.13, "wavenumbers_cm-1": "66 108 120 324 337 390 452 544 548 549 636 799 809 821 834 876 891 897 920 924 990 1084 1118 1136 1289 1305 1356 1357 1378 1429 3026 3028 3070 3072 3081 3083", "structure_Å": "C1 0.00 0.00 2.17; H2 -0.99 0.23 2.56; C3 0.99 1.03 2.17; H4 0.73 2.00 2.58; C5 2.43 0.70 2.10; H6 3.09 1.38 2.64; C7 2.80 -0.72 2.17; H8 3.79 -0.95 2.56; C9 1.81 -1.75 2.17; H10 2.07 -2.73 2.58; C11 0.37 -1.42 2.10; H12 -0.29 -2.11 2.64; Ir(s) 0.01 1.03 0.12; Ir(s) 2.79 1.03 0.03; Ir(s) 2.79 -1.75 0.12; Ir(s) 0.01 -1.75 0.03"}, "run_times": ["a search for a fragment's poses with the learned potential PET-MAD (92 atoms): 662 s on 16 vCPUs (AMD EPYC).", "relaxations with a learned potential, and not DFT (92 atoms): 23 s on one shared H100.", "rev-vdW-DF2 relaxation of a slab, 3 runs (80 to 92 atoms): 58 to 466 s each on 16 vCPUs (AMD EPYC, Intel Xeon).", "rev-vdW-DF2 single point on a slab, with a search for lower electronic states, 3 runs (80 to 92 atoms): 42 to 414 s each on 16 vCPUs (AMD EPYC).", "r²SCAN+rVV10 single point on a slab, with a search for lower electronic states, 2 runs (80 to 92 atoms): 184 to 193 s each on 16 vCPUs (AMD EPYC).", "optB88-vdW single point on a slab, with a search for lower electronic states, 2 runs (80 to 92 atoms): 99 to 120 s each on 16 vCPUs (Intel Xeon).", "RPBE single point on a slab, with a search for lower electronic states, 2 runs (80 to 92 atoms): 57 to 84 s each on 16 vCPUs (AMD EPYC, Intel Xeon).", "rev-vdW-DF2 force constants of an adsorbate by finite differences in the DFT code, 2 runs (92 atoms): 1,256 to 3,132 s each on 16 vCPUs (Intel Xeon)."]}